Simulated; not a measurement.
{"formula": "KIr4O8", "space_group": "C2/m", "property": "Mössbauer parameters", "of": {"nucleus": "193Ir"}, "method": {"name": "r²SCAN", "program": "dft", "known_error": "These runs use the DFT code's usual PAW data, as the ground state did."}, "notes": ["The hyperfine field rests on the calculated magnetic order, leaves out its orbital and dipolar parts, which can be as large, and isn't given as a value. It has hardly been tested at this nucleus, and may be several times off.", "Spin–orbit coupling is left out, which can move the gradients at and beside Ir. In our tests it moved some heavy elements' by next to nothing, and Bi's in Bi₂Se₃ by over half.", "The gradients are those of the magnetic state, whose order, uneven filling of the orbitals or slight distortion can give a site a gradient or an asymmetry that the structure's symmetry forbids.", "The gradient at Ir depends on how its open d shell is filled, which spin–orbit coupling, left out here, can change. In our tests on four salts of Fe with nearly degenerate d orbitals, the splittings were mostly 1.6 to 3 times too large.", "Where the asymmetry is near 1, the signs and Vzz's axis say little.", "The remaining notes are on the crystal's structure and ground state.", "A real form can lie above another if it is made at high pressure or temperature. DFT can also misrank two forms, as r²SCAN puts rutile above anatase, and hcp Co above bcc.", "Without a U, r²SCAN can turn an insulating oxide or halide with moments into a metal.", "The magnetic orders were compared without spin–orbit coupling, which is strong on Ir, and can change which is lowest.", "r²SCAN can give a metal moments that are too large, or that the real one lacks, and can choose the wrong order."], "caution": "The crystal's structure or ground state is in some doubt; see the notes after the results.", "structure": {"cell": {"a": 14.167, "b": 3.181, "c": 9.915, "beta": 133.33}, "sites": [["K", "2a", 0, 0, 0], ["Ir", "4i", 0.1632, 0, 0.8136], ["Ir", "4i", 0.3547, 0, 0.5223], ["O", "4i", 0.1462, 0, 0.6005], ["O", "4i", 0.1593, 0, 0.361], ["O", "4i", 0.2108, 0, 0.0595], ["O", "4i", 0.4539, 0, 0.2882]], "relaxed_in": "r²SCAN", "starting_structure": "a calculated one from the Materials Project"}, "values": {"sites": {"Ir1": {"isomer_shift_mm_per_s": -1.18, "quadrupole_splitting_mm_per_s": 2.31, "Vzz_1e21_V_per_m2": 13.6, "asymmetry": 0.79, "Vzz_axis": "at 66° to its shortest bond (to O)", "contact_hyperfine_field_T": null}, "Ir2": {"isomer_shift_mm_per_s": -1.2, "quadrupole_splitting_mm_per_s": -1.76, "Vzz_1e21_V_per_m2": -10.3, "asymmetry": 0.85, "Vzz_axis": "along b", "contact_hyperfine_field_T": null}}, "mean_isomer_shift_mm_per_s": -1.19}, "ground_state": {"method": "r²SCAN", "program": "dft", "energy_above_hull_meV_per_atom": 40, "magnetic_order": "antiferromagnetic", "kind_of_order_is_decided_in_this_method": false}, "notes_on_the_results": {"notes": ["The parameters are for atoms at rest. Velocities are for the γ ray of 73 keV. The splitting has the sign of eQVzz, for the ground level's tabulated quadrupole moment Q of +751 mb (Stone, IAEA, INDC(NDS)-0833, 2021). A site's number counts its element's sites in the structure's order.", "At Ir1 the calculation gives a contact hyperfine field of size 25.2 T.", "At Ir2 the calculation gives a contact hyperfine field of size 8.5 T.", "By Löwdin's projections in the DFT code, Ir1's d orbitals hold 7.12 electrons, and dxy + dx²−y² − (dxz + dyz)/2 − dz² is −0.15, with z along the axis of Vzz; Ir2's d orbitals hold 7.13 electrons, and dxy + dx²−y² − (dxz + dyz)/2 − dz² is +0.06, with z along the axis of Vzz. These counts move charge from anions to cations, so they compare only between sites with like neighbours, and to about 0.03 electron. A positive imbalance makes Vzz more positive, but uneven p orbitals, which aren't counted, often outweigh it.", "The isomer shift is against Ir metal, from the density at the nucleus by a straight line that is fitted to the measured shifts of 7 sites. So few sites make the known error itself unsure, and five of them are complex ions, which we calculated in salts of our own choice.", "The remaining notes are on the crystal's structure and ground state.", "Another structure of this formula, a measured one (COD 4338122) in space group I4/m, lies 25 meV per atom below the crystal.", "The magnetic order is undecided, since the lowest states are too close to rank with confidence.", "Spin–orbit coupling takes the ground state's density of states at the Fermi level from 0.28 to 0.49 per eV per atom."]}, "run_times": {"this_property": ["r²SCAN single point with electric field gradients (26 atoms, 324 k-points, spin-polarised): 88 s on 16 vCPUs (Intel Xeon).", "r²SCAN single point with electric field gradients on a coarser k-mesh as a check (26 atoms, 180 k-points, spin-polarised): 54 s on 16 vCPUs (Intel Xeon).", "r²SCAN single point (26 atoms, 324 k-points, spin-polarised): 75 s on 16 vCPUs (AMD EPYC).", "Together these used 58 vCPU-minutes."]}}